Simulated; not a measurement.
{"title": "Selective deposition: Ru(EtCp)₂ [bis(ethylcyclopentadienyl)ruthenium] on a layer of the inhibitor hexyne [3-hexyne] on amorphous HfO₂ with 6.7 OH per nm²", "layer": {"each_molecule_binds_by": "hexyne + H* → C₆H₁₁*", "molecules_in_the_full_cell": 3, "molecules_per_nm2": 2.5, "note": "The layer is taken as given here, whether or not it would form and last at a process's temperature."}, "notation": "A star marks what is bound to the surface, and an inhibitor's group is written as its formula in square brackets.", "series": [{"series": "Selective deposition: Ru(EtCp)₂ [bis(ethylcyclopentadienyl)ruthenium] on a layer of hexyne [3-hexyne] on each surface", "what_changes": "the surface"}, {"series": "Selective deposition: each precursor on a layer of hexyne [3-hexyne] on amorphous HfO₂ with 6.7 OH per nm²", "what_changes": "the precursor"}, {"series": "Selective deposition: Ru(EtCp)₂ [bis(ethylcyclopentadienyl)ruthenium] on a layer of each inhibitor on amorphous HfO₂ with 6.7 OH per nm²", "what_changes": "the inhibitor"}], "method": {"slab": "The slab was cut from a glass that the learned potential PET-MAD-S 1.6 quenched from the melt, and that r²SCAN+rVV10 relaxed to zero stress. Its lower part is held, and carries three split water molecules. That potential placed the water, and annealed the slab, and r²SCAN+rVV10 then chose among several forms. Learned potentials proposed the layer's packing. For this record DFT relaxed all but the 49 held atoms of the slab's 153 (Hf₂₈C₁₈H₄₄O₆₃), in a periodic cell of 11.05 by 10.82 Å at 92° (1.19 nm²) that is 35 Å high. Those atoms and that height are the full layer's.", "dft": "Plane-wave PAW DFT, with a cutoff of 540 eV (around which the plane waves fade out), the Γ point alone, Gaussian smearing of 0.01 eV and a dipole correction. Each gas is one molecule in a box, at the same cutoff. Structures were converged on r²SCAN+rVV10's own forces, to 0.05 eV/Å, or at worst 0.1, unless a doubt says otherwise, by our optimiser, in which a learned potential only chooses the next point. Each energy is then a single point with a search for lower electronic states, magnetic ones included. The values in HSE06-D3(BJ), optB88-vdW, rev-vdW-DF2 and ωB97M-V are such single points on r²SCAN+rVV10's structures, and not those methods' own minima or saddles.", "search": "The structures were proposed by the potential PET-MAD (PET-MAD-S 1.6, learned from r²SCAN without spin), with D3(BJ) added. For binding, the whole precursor was dropped on the layer from up to 32 starts, and the lowest were briefly annealed with the layer. A reaction's own start counts as bound too, unless the potential's way in to it has a hump that would hinder it. A lower start behind such a hump is noted, or listed as a reaction if it binds by over 1.8 eV. Each search's energies count from the lowest, in DFT, of a few forms of the layer alone, among them any lower one that it had itself made. These reactions were searched, unless a note says otherwise: the sort that is fastest on the clean face and up to two others, at the roomiest places that the layer leaves, and the likeliest of a few sorts of attack on the inhibitor. For each, the precursor was lowered into the layer from up to 32 starts, held with its bonds half made, and annealed. The lowest structures were climbed to saddles, or scanned along those bonds. Where the top was low, the precursor was also drawn back out by stages, to look for a higher point on its way in. DFT then converged the best path's top and its products, but didn't follow the path between them. A saddle has a negative curvature in DFT along the reacting bonds, and may have soft unstable motions besides. Where none was reached, the top is a structure that springs held, without the springs' energy, which can lie above or below the true saddle. Where the way in has a top too, the values are for the one whose free energy at 500 K is estimated to be higher, and each rate takes whichever is higher by its own method and temperature. A second learned potential also annealed some of the best structures, and its structure is used where DFT found that clearly lower. A lower pose or path, or another reaction altogether, may exist.", "states": "All of these are r²SCAN+rVV10's, unless a key names another method. An atom's number is its place in the cell, and a bonded neighbour is any atom within about 1.3 times the sum of the covalent radii, which at a saddle can be a mere contact. Energies count from the surface before the step, with any arriving gas far away. A slab's gap and edges are those of the whole thin slab at its k-points, surface states and underside included, so they aren't the material's own. The dipole is the whole cell's, and is positive where its positive end is on top. The room above a site is the mean distance to the inhibitors' nearest heavy atom from points 1.5, 3 and 4.5 Å above it, each counted up to 6 Å. Positions are those of the precursor and the atoms that hold it, with the vacuum along +z.", "rates": "Rates are by transition-state theory, from each named method's energies on r²SCAN+rVV10's structures, with a value for each temperature. The spread is the range of the methods' logarithms. rev-vdW-DF2 and optB88-vdW are close kin, so their agreement shows little. Gases are ideal, with their translation, rigid rotation, symmetry number and spin. Estimated vibrations come from a rule of ours, which turns a gas's rigid motions into soft vibrations and is fitted to calculated ones, so their prefactors are only typical ones. On 919 calculated states, most of them outside that fit, it misses the free energy's thermal part by 12% on average (about 13-fold in a rate at 280 °C), and by far more with bulky ligands, so it's shifted to match a like calculated state where there is one. For a bulky precursor that is bonded or reacting on an insulator's layer, that shift instead comes from fits of ours to how tightly its structure is held, made on about 4,000 calculated states. With each face left out in turn, they miss those states' thermal part by 5% on average (about threefold in a rate at 250 °C). They're less sure in the most crowded states, and at a top that is no saddle. Every site is taken to cover 0.2 nm², to match the calculated one, to ignore its neighbours and to trap each molecule that strikes it while it's empty. Desorption follows from that by detailed balance. “At once” marks a constant over kT/h, about 10¹³ s⁻¹, where this theory fails and no spread is given. A reaction's rate is how fast an unreacted site is converted for good, if that were its only reaction. A product can fall back until its by-product leaves, or until a further step uses it up, which is assumed to take a second. Only the time that a site spends unreacted is counted, so a rate can exceed that step's. The rate includes the wait for a molecule, so it can't exceed the collisions, and methods that all reach that limit may still differ on the barrier. Tunnelling, other conformers and a weakly bound molecule's free gliding are left out, so the spread isn't the whole error. These are single steps on an ideal face, and not rates of growth."}, "known_errors": ["This method's transition states missed our check against measurements: r²SCAN+rVV10 put 18 of 19, mostly of small molecules on silicon and metals, lower against the gas than experiments do, and was off by 0.38 eV on average (76% of their mean size, or 3.7 decades in a rate at 250 °C), and rev-vdW-DF2 by 0.30 eV (59%). A second check judged r²SCAN+rVV10's mean errors by pass marks that we fixed beforehand. Its measurements are mostly of small molecules, and its desorptions mostly of weakly bound ones, near 200 K. The 55 free-energy barriers to desorption from metals were 22% off, mostly too high, which passes, but is no better than guessing one value for all (rev-vdW-DF2 was 30% off, mostly too low, and misses). Without Au and Ag r²SCAN+rVV10's error is 32%, which would miss. The 31 on bare oxides and graphite were 18% off, which passes (rev-vdW-DF2 was 29% off, and misses). The 20 prefactors of desorption were 1.5 decades off, mostly too high, which only just passes, but is no better than guessing one value for all. The 16 free-energy barriers to a first reaction on metals were 26% off, mostly too low, which misses (rev-vdW-DF2 was 26% off, mostly too low, and misses). The 14 free-energy barriers to a layer's decomposition on metals were 51% off, mostly too high, which misses, and is no better than guessing one value for all (rev-vdW-DF2 was 50% off, and misses). The worst was four times too high, in a perfect layer that left its fragments no free site, and 3 more layers gave no value. The 10 chances that a precursor reacts at a collision were 4.2 decades off, too high in 8, which misses, and is no better than guessing one value for all (rev-vdW-DF2 was 4.0 decades off, too high in 8, and misses). About half of those references are our estimates from the dose that saturates a face, whereas the calculation is for its best site. The 12 chances that H₂ or CH₄ reacts at a collision with a metal were 1.6 decades off, too high in 12, which passes (rev-vdW-DF2 was 1.0 decades off, too high in 10, and passes). The 43 full layers' densities were 27% off, which misses. On metals the outcome was right for 42 of 43 molecules that react on heating, and 18 of 27 that leave whole, which misses. Another 5 of its slowest cases hadn't ended. No rate was checked for a precursor of Mo, Ru or Hf, on a native oxide, or for any precursor on a layer.", "The layer is one packing in a small periodic cell, on an ideal slab, and a missing molecule repeats in every cell. A real layer has a range of gaps, and boundaries and dirt, and can spread aside to make room. A co-reactant can also change it, as by hydrolysing a silane's remaining ligands. So these numbers don't say whether a real film grows. No barrier in a layer has been checked against a measurement.", "Forty cases on layers were searched again, from another seed and with twice the effort. In r²SCAN+rVV10, 76 bound states moved by 0.06 eV on average (5% of the binding), and three were lower by 0.2 to 0.9 eV. 126 reactions' tops moved by 0.15 eV (13% of their mean distance from the gas's level): 12 were lower by 0.2 to 1.3 eV, and 14 higher by 0.2 to 1.0. So the fastest rate at 250 °C moved over a hundredfold on 17 of 75 faces. Both searches share their potentials and their rules for sites, and can miss the same path.", "Outside the rates, energies are electronic ones, extrapolated to no smearing, with no zero-point, thermal or entropy terms and no spin–orbit coupling. They hold for this slab and coverage, and the slab's size wasn't varied for this case.", "These are calculated steps on ideal slabs, and no forecast of whether or where a film grows, even where the methods agree. A rule that we built on such steps called 22 of 50 published cases of selective deposition rightly (44%), where always saying “no selectivity” gets 25."], "doubts": ["This is one patch of 1.2 nm² of one glass, whose sites differ from each other and from other patches'."], "on_the_full_layer": {"the_layer_alone": {"room_above_the_roomiest_site_Å": 2.8, "gap_eV": {"r²SCAN+rVV10": 3.54, "HSE06-D3(BJ)": 4.45}, "band_edges_from_the_vacuum_eV": {"r²SCAN+rVV10": {"highest_filled": -4.74, "lowest_empty": -1.2}, "HSE06-D3(BJ)": {"highest_filled": -5.23, "lowest_empty": -0.79}}, "dipole_e_Å": 0.58}, "binding": {"value": {"quantity": "adsorption energy of the whole precursor, which is negative where it binds", "eV": {"r²SCAN+rVV10": -0.78, "HSE06-D3(BJ)": -0.75, "optB88-vdW": -0.98, "rev-vdW-DF2": -0.66, "ωB97M-V": -0.89}, "agreement": "The slab's 5 methods with dispersion agree on the sign, and span 0.32 eV, or 41% of r²SCAN+rVV10's value."}, "held_by": "no bond or hydrogen bond, going by distances", "shortest_distances_Å": {"its H to an inhibitor's H": 2.17}, "height_of_its_Ru_above_the_undisturbed_layer's_highest_heavy_atom_Å": 1.6, "bader_charge_of_the_bound_molecule_e": 0.01}, "reactions": [{"sort": "exchange of its EtCp with the face's O–H", "equation": "O–H* + Ru(EtCp)₂ → O–Ru(EtCp)* + EtCpH"}, {"sort": "an attack across the C–O bond that anchors the inhibitor", "equation": "O–[C₆H₁₁]* + Ru(EtCp)₂ → O–Ru(EtCp)* + [C₆H₁₁]EtCp"}], "not_searched": ["The clean face's reaction Ru(EtCp)₂ → Ru(EtCp)* + EtCp* wasn't searched here."], "rates": {"celsius": [150, 250, 350], "gas_pressure_Pa": 10, "log10_collisions_with_a_site_per_second": [4.2, 4.1, 4.1], "the_whole_molecule": {"vibrations": "estimated", "entropy_of_adsorption_J_per_mol_K_at_250_C_and_1_bar": -198, "desorption": {"log10_prefactor_per_second_at_250_C": 18.2, "arrhenius_activation_energy_eV_at_250_C": {"r²SCAN+rVV10": 0.66, "rev-vdW-DF2": 0.55, "optB88-vdW": 0.86, "HSE06-D3(BJ)": 0.64, "ωB97M-V": 0.78}, "log10_rate_constant_per_second": {"r²SCAN+rVV10": [10.3, 11.9, 12.9], "rev-vdW-DF2": [11.7, 12.9, "at once"], "optB88-vdW": [7.9, 9.9, 11.2], "HSE06-D3(BJ)": [10.6, 12.1, 13.1], "ωB97M-V": [8.9, 10.7, 11.9], "spread": [3.8, 3.0, null]}}, "log10_share_of_sites_taken_if_it_did_not_react": {"r²SCAN+rVV10": [-6.1, -7.7, -8.8], "rev-vdW-DF2": [-7.5, -8.8, -9.7], "optB88-vdW": [-3.7, -5.8, -7.1], "HSE06-D3(BJ)": [-6.4, -7.9, -9.0], "ωB97M-V": [-4.7, -6.6, -7.8], "spread": [3.8, 3.0, 2.6]}}, "reactions": [{"equation": "O–H* + Ru(EtCp)₂ → O–Ru(EtCp)* + EtCpH"}, {"equation": "O–[C₆H₁₁]* + Ru(EtCp)₂ → O–Ru(EtCp)* + [C₆H₁₁]EtCp, where the inhibitor's group is in square brackets", "vibrations": "estimated", "over_its_transition_state_from_the_bound_molecule": {"log10_prefactor_per_second_at_250_C": 11.5, "log10_rate_constant_per_second": {"r²SCAN+rVV10": [-31.7, -23.4, -17.8], "rev-vdW-DF2": [-32.1, -23.8, -18.1], "optB88-vdW": [-30.5, -22.5, -17.0], "HSE06-D3(BJ)": [-36.5, -27.4, -21.1], "ωB97M-V": [-35.7, -26.7, -20.5], "spread": [6.0, 4.9, 4.1]}}, "log10_rate_per_site_per_second_if_it_were_the_only_reaction": {"r²SCAN+rVV10": [-37.8, -31.2, -26.6], "rev-vdW-DF2": [-39.6, -32.6, -27.8], "optB88-vdW": [-34.2, -28.3, -24.2], "HSE06-D3(BJ)": [-42.9, -35.3, -30.1], "ωB97M-V": [-40.4, -33.3, -28.4], "spread": [8.7, 7.0, 5.9]}}]}}, "on_the_layer_with_one_molecule_missing": {"the_layer_alone": {"room_above_the_roomiest_site_Å": 4.0, "gap_eV": {"r²SCAN+rVV10": 3.45, "HSE06-D3(BJ)": 4.34}, "band_edges_from_the_vacuum_eV": {"r²SCAN+rVV10": {"highest_filled": -4.76, "lowest_empty": -1.31}, "HSE06-D3(BJ)": {"highest_filled": -5.27, "lowest_empty": -0.92}}, "dipole_e_Å": 0.5}, "binding": {"doubts": ["Some of these results are doubtful; see the notes after them."], "value": {"quantity": "adsorption energy of the whole precursor, which is negative where it binds", "eV": {"r²SCAN+rVV10": -0.99, "HSE06-D3(BJ)": -1.13, "optB88-vdW": -1.29, "rev-vdW-DF2": -0.86, "ωB97M-V": -1.16}, "agreement": "The slab's 5 methods with dispersion agree on the sign, and span 0.43 eV, or 43% of r²SCAN+rVV10's value."}, "held_by": "no bond or hydrogen bond, going by distances", "shortest_distances_Å": {"its H to the face's H": 1.91}, "height_of_its_Ru_above_the_undisturbed_layer's_highest_heavy_atom_Å": -0.9, "bader_charge_of_the_bound_molecule_e": 0.03, "notes_on_the_results": {"doubts": ["The bound precursor comes within 2.7 Å of its periodic image, so its energy includes that contact."]}}, "reactions": [{"sort": "exchange of its EtCp with the face's O–H", "equation": "O–H* + Ru(EtCp)₂ → O–Ru(EtCp)* + EtCpH"}, {"sort": "an attack across the C–O bond that anchors the inhibitor", "equation": "O–[C₆H₁₁]* + Ru(EtCp)₂ → O–Ru(EtCp)* + [C₆H₁₁]EtCp", "outcome": "DFT converged a saddle, which in the learned potential leads from the whole precursor to the products. On the way in between the inhibitors, the potential found no hump that lay above both its own top of the reaction and a level 1.1 eV under the gas.", "values": [{"quantity": "energy of the saddle, from the layer and the gas apart", "eV": {"r²SCAN+rVV10": 2.45, "HSE06-D3(BJ)": 2.72, "optB88-vdW": 2.03, "rev-vdW-DF2": 2.43, "ωB97M-V": 2.75}, "agreement": "The slab's 5 methods with dispersion agree on the sign, and span 0.72 eV, or 29% of r²SCAN+rVV10's value."}, {"quantity": "barrier, from the bound precursor to the saddle", "eV": {"r²SCAN+rVV10": 3.44, "HSE06-D3(BJ)": 3.85, "optB88-vdW": 3.33, "rev-vdW-DF2": 3.29, "ωB97M-V": 3.92}, "agreement": "The slab's 5 methods with dispersion span 0.63 eV, or 18% of r²SCAN+rVV10's value."}, {"quantity": "reaction energy with all the products on the surface, from the layer and the gas apart", "eV": {"r²SCAN+rVV10": 1.51, "HSE06-D3(BJ)": 1.81, "optB88-vdW": 1.1, "rev-vdW-DF2": 1.52, "ωB97M-V": 1.67}, "agreement": "The slab's 5 methods with dispersion agree on the sign, and span 0.71 eV, or 47% of r²SCAN+rVV10's value."}, {"quantity": "reaction energy with its last product in the gas, from the layer and the gas apart", "eV": {"r²SCAN+rVV10": 2.71, "HSE06-D3(BJ)": 2.84, "optB88-vdW": 2.4, "rev-vdW-DF2": 2.49, "ωB97M-V": 2.89}, "agreement": "The slab's 5 methods with dispersion agree on the sign, and span 0.49 eV, or 18% of r²SCAN+rVV10's value."}], "states": [{"state": "the reaction's top", "energy_eV": 2.45, "lengths_Å": {"C107–C139": 2.03, "Ru138–O102": 2.16, "C107–O102": 1.38, "Ru138–C139": 2.98, "Ru138–C140": 2.4, "Ru138–C143": 2.14, "Ru138–C144": 2.47, "Ru138–C145": 3.02}, "height_of_its_Ru_above_the_undisturbed_layer's_highest_heavy_atom_Å": -1.3, "other_changes_among_the_surface's_own_bonds": "Hf55–C107, Hf55–C108 and Hf74–O97 formed, and O51–Hf55 parted", "bonded_neighbours_Å": {"O102": "C107 1.38, Ru138 2.16, Hf55 2.22", "C107": "O102 1.38, C108 1.46, C106 1.54, Hf55 2.74", "Ru138": "8 C at 2.13 to 2.47, O102 2.16", "C139": "H146 1.09, C145 1.43, C140 1.48"}, "bader_charges_e": {"O102": -1.21, "C107": 0.56, "Ru138": 0.78, "C139": -0.05}, "gap_eV": {"r²SCAN+rVV10": 1.88, "HSE06-D3(BJ)": 2.69}, "dipole_e_Å": 0.95}, {"state": "the products on the surface", "energy_eV": 1.51, "lengths_Å": {"C107–C139": 1.52, "Ru138–O102": 2.06, "C107–O102": 2.84, "Ru138–C139": 2.81, "Ru138–C140": 2.22, "Ru138–C143": 2.12, "Ru138–C144": 2.16, "Ru138–C145": 2.26}, "height_of_its_Ru_above_the_undisturbed_layer's_highest_heavy_atom_Å": -1.0, "other_changes_among_the_surface's_own_bonds": "Hf74–O97 formed, and O51–Hf55 parted", "bonded_neighbours_Å": {"O102": "Hf55 1.90, Ru138 2.06", "C107": "C108 1.34, C106 1.51, C139 1.52", "Ru138": "O102 2.06, 9 C at 2.12 to 2.28", "C139": "H146 1.11, C107 1.52, C145 1.53, C140 1.54"}, "bader_charges_e": {"O102": -1.17, "C107": -0.02, "Ru138": 0.92, "C139": 0.07}, "gap_eV": {"r²SCAN+rVV10": 2.62, "HSE06-D3(BJ)": 3.73}, "dipole_e_Å": 1.2}, {"state": "the surface without what leaves", "energy_eV": 2.71, "lengths_Å": {"Ru138–O102": 1.86}, "height_of_its_Ru_above_the_undisturbed_layer's_highest_heavy_atom_Å": -1.5, "other_changes_among_the_surface's_own_bonds": "O51–Hf55 parted", "bonded_neighbours_Å": {"O102": "Ru138 1.86, Hf55 2.01", "Ru138": "O102 1.86, C159 2.10, C160 2.11, C161 2.14, C156 2.15, C155 2.18"}, "bader_charges_e": {"O102": -1.15, "Ru138": 0.69}, "gap_eV": {"r²SCAN+rVV10": 2.24, "HSE06-D3(BJ)": 3.43}, "dipole_e_Å": 0.8}]}], "not_searched": ["The clean face's reaction Ru(EtCp)₂ → Ru(EtCp)* + EtCp* wasn't searched here."], "rates": {"celsius": [150, 250, 350], "gas_pressure_Pa": 10, "log10_collisions_with_a_site_per_second": [4.2, 4.1, 4.1], "the_whole_molecule": {"vibrations": "estimated", "entropy_of_adsorption_J_per_mol_K_at_250_C_and_1_bar": -198, "desorption": {"log10_prefactor_per_second_at_250_C": 18.2, "arrhenius_activation_energy_eV_at_250_C": {"r²SCAN+rVV10": 0.88, "rev-vdW-DF2": 0.75, "optB88-vdW": 1.18, "HSE06-D3(BJ)": 1.02, "ωB97M-V": 1.05}, "log10_rate_constant_per_second": {"r²SCAN+rVV10": [7.8, 9.8, 11.1], "rev-vdW-DF2": [9.3, 11.0, 12.2], "optB88-vdW": [4.2, 6.9, 8.7], "HSE06-D3(BJ)": [6.1, 8.4, 10.0], "ωB97M-V": [5.7, 8.1, 9.7], "spread": [5.1, 4.1, 3.5]}}, "log10_share_of_sites_taken_if_it_did_not_react": {"r²SCAN+rVV10": [-3.6, -5.7, -7.0], "rev-vdW-DF2": [-5.1, -6.9, -8.1], "optB88-vdW": [-0.3, -2.8, -4.6], "HSE06-D3(BJ)": [-1.9, -4.3, -5.9], "ωB97M-V": [-1.5, -4.0, -5.6], "spread": [4.8, 4.1, 3.5]}}, "reactions": [{"equation": "O–H* + Ru(EtCp)₂ → O–Ru(EtCp)* + EtCpH"}, {"equation": "O–[C₆H₁₁]* + Ru(EtCp)₂ → O–Ru(EtCp)* + [C₆H₁₁]EtCp, where the inhibitor's group is in square brackets", "vibrations": "estimated", "over_its_transition_state_from_the_bound_molecule": {"log10_prefactor_per_second_at_250_C": 12.5, "log10_rate_constant_per_second": {"r²SCAN+rVV10": [-28.2, -20.4, -15.1], "rev-vdW-DF2": [-26.4, -19.0, -13.9], "optB88-vdW": [-26.8, -19.3, -14.2], "HSE06-D3(BJ)": [-33.0, -24.3, -18.4], "ωB97M-V": [-33.9, -25.0, -19.0], "spread": [7.5, 6.0, 5.1]}}, "log10_rate_per_site_per_second_if_it_were_the_only_reaction": {"r²SCAN+rVV10": [-31.8, -26.1, -22.2], "rev-vdW-DF2": [-31.5, -25.9, -22.0], "optB88-vdW": [-27.2, -22.1, -18.8], "HSE06-D3(BJ)": [-34.9, -28.6, -24.3], "ωB97M-V": [-35.4, -29.0, -24.6], "spread": [8.2, 6.9, 5.8]}}]}}, "run_times": ["annealing of the layer with the learned potential PET-MAD and D3(BJ), 2 runs (137 to 153 atoms): 603 to 950 s each on 16 vCPUs (AMD EPYC).", "search for the precursor's poses on the layer with the learned potential PET-MAD and D3(BJ), 2 runs (170 to 186 atoms): 744 to 866 s each on 16 vCPUs (AMD EPYC, Intel Xeon).", "search for the precursor's reaction in the layer with the learned potential PET-MAD and D3(BJ), 4 runs (170 to 186 atoms): 2,478 to 3,379 s each on 16 vCPUs (AMD EPYC).", "r²SCAN+rVV10 relaxation of a molecule in the DFT code, with the learned potential PET-MAD choosing the steps, 4 runs (33 atoms): 42 to 336 s each on 16 vCPUs (AMD EPYC, Intel Xeon).", "r²SCAN+rVV10 single point of a molecule in the DFT code, with a search for lower electronic states, 3 runs (33 atoms): 36 to 89 s each on 16 vCPUs (AMD EPYC, Intel Xeon).", "r²SCAN+rVV10 relaxation, with the learned potential PET-MAD choosing the steps, 24 runs (137 to 186 atoms): 39 to 910 s each on 16 vCPUs (AMD EPYC, Intel Xeon).", "anneals by molecular dynamics, and relaxations with a learned potential, and not DFT, 6 runs (170 to 186 atoms): 150 to 201 s each on one shared H100.", "r²SCAN+rVV10 single point, with a search for lower electronic states, 16 runs (137 to 186 atoms): 206 to 1,173 s each on 16 vCPUs (AMD EPYC, Intel Xeon).", "r²SCAN+rVV10 search for a saddle in the DFT code, with the learned potential PET-MAD choosing the steps, 7 runs (170 to 186 atoms): 193 to 1,431 s each on 16 vCPUs (AMD EPYC, Intel Xeon).", "r²SCAN+rVV10 relaxation of a molecule in the DFT code, with the learned potential PET-MAD choosing the steps (17 atoms): 26 s on 8 vCPUs (AMD EPYC).", "r²SCAN+rVV10 single point of a molecule in the DFT code, with a search for lower electronic states (17 atoms): 52 s on 8 vCPUs (AMD EPYC).", "rev-vdW-DF2 single point, with a search for lower electronic states, 2 runs (137 to 153 atoms): 109 to 166 s each on 16 vCPUs (AMD EPYC, Intel Xeon).", "optB88-vdW single point, with a search for lower electronic states, 2 runs (137 to 153 atoms): 81 to 196 s each on 16 vCPUs (AMD EPYC, Intel Xeon).", "HSE06-D3(BJ) single point, with a search for lower electronic states (153 atoms): 28 s on one H200.", "ωB97M-V single point, with a search for lower electronic states (153 atoms): 57 s on one H200.", "rev-vdW-DF2 single point of a molecule in the DFT code, with a search for lower electronic states, 3 runs (33 atoms): 23 to 67 s each on 16 vCPUs (AMD EPYC, Intel Xeon).", "optB88-vdW single point of a molecule in the DFT code, with a search for lower electronic states, 3 runs (33 atoms): 22 to 39 s each on 16 vCPUs (AMD EPYC, Intel Xeon).", "HSE06-D3(BJ) single point of a molecule in the DFT code, with a search for lower electronic states (33 atoms): 10 s on one H200.", "ωB97M-V single point of a molecule in the DFT code, with a search for lower electronic states (33 atoms): 20 s on one H200.", "rev-vdW-DF2 single point of a molecule in the DFT code, with a search for lower electronic states (17 atoms): 24 s on 8 vCPUs (AMD EPYC).", "optB88-vdW single point of a molecule in the DFT code, with a search for lower electronic states (17 atoms): 18 s on 8 vCPUs (AMD EPYC).", "HSE06-D3(BJ) single point of a molecule in the DFT code, with a search for lower electronic states (17 atoms): 34 s on 8 vCPUs (AMD EPYC).", "ωB97M-V single point of a molecule in the DFT code, with a search for lower electronic states (17 atoms): 67 s on 8 vCPUs (AMD EPYC).", "HSE06-D3(BJ) single point of a molecule in the DFT code, with a search for lower electronic states, 2 runs (33 atoms): 12 s each on one H100.", "ωB97M-V single point of a molecule in the DFT code, with a search for lower electronic states, 2 runs (33 atoms): 19 to 26 s each on one H100.", "rev-vdW-DF2 single points on 7 structures in the DFT code, with a search for lower electronic states, 2 runs (170 to 186 atoms): 605 to 761 s each on 16 vCPUs (AMD EPYC, Intel Xeon).", "optB88-vdW single points on 7 structures in the DFT code, with a search for lower electronic states, 2 runs (170 to 186 atoms): 787 to 1,153 s each on 16 vCPUs (Intel Xeon).", "HSE06-D3(BJ) single points on 7 structures in the DFT code, with a search for lower electronic states, 2 runs (170 to 186 atoms): 179 to 185 s each on one H100.", "ωB97M-V single points on 7 structures in the DFT code, with a search for lower electronic states, 2 runs (170 to 186 atoms): 503 to 543 s each on one H100.", "HSE06-D3(BJ) single point, with a search for lower electronic states (137 atoms): 31 s on one H100.", "ωB97M-V single point, with a search for lower electronic states (137 atoms): 55 s on one H100."]}